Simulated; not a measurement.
{"series": "Permittivity and gap: perovskite CaTiO₃ with n times 1 Hf for Ti, with its cations in a quasi-random order, stress-free", "what_changes": "the share", "about": "These values are gathered from the members' own records, and the series may have further members that aren't given here. A pair of members is compared in the methods that have both. The methods disagree on it if two put it in opposite orders, each by more than any stated margin, and it's otherwise too close to tell if one is within that margin. Signs are counted likewise. A percentage is null where the mean size is within the margin. Agreement between methods doesn't show that they're right.", "quantities": [{"quantity": "1000 over the mean static permittivity", "methods_and_checks": [{"for": ["n = 0"], "about": "DFT in VASP at 0 K, in small ordered cells, from structures that the learned potential PET-MAD proposed. Each functional has its own relaxations. A ferroelectric cell's permittivity is that of one frozen domain. So a dopant or strain that makes it more polar can lower it here, and yet raise it at room temperature, by bringing the Curie point nearer. No such permittivity has a check against measurements. Of the checks against measurements that bear on such cells, r²SCAN+rVV10 passed 2 and missed 2, as the members' records say. Undoped CaTiO₃'s permittivity in r²SCAN+rVV10 is about 290 to 590 along its axes, against a measured 170 at room temperature (quoted by Železný and others)."}, {"for": ["n = 1 in 8 formula units, Ca₈Ti₇HfO₂₄", "n = 2 in 8 formula units, Ca₈Ti₆Hf₂O₂₄", "n = 3 in 8 formula units, Ca₈Ti₅Hf₃O₂₄", "n = 4 in 8 formula units, Ca₈Ti₄Hf₄O₂₄"], "about": "DFT in VASP at 0 K, in small ordered cells, from structures that the learned potential PET-MAD proposed. Each functional has its own relaxations. A ferroelectric cell's permittivity is that of one frozen domain. So a dopant or strain that makes it more polar can lower it here, and yet raise it at room temperature, by bringing the Curie point nearer. No such permittivity has a check against measurements. Of the checks against measurements that bear on such cells, r²SCAN+rVV10 passed 2 and missed 3, as the members' records say. It missed the check of changes with doping and alloying. A doped cell is one arrangement in one shape of cell, either of which can decide the sign of a change. Undoped CaTiO₃'s permittivity in r²SCAN+rVV10 is about 290 to 590 along its axes, against a measured 170 at room temperature (quoted by Železný and others)."}, {"for": ["n = 5 in 8 formula units, Ca₈Ti₃Hf₅O₂₄", "n = 6 in 8 formula units, Ca₈Ti₂Hf₆O₂₄", "n = 7 in 8 formula units, Ca₈TiHf₇O₂₄"], "about": "DFT in VASP at 0 K, in small ordered cells, from structures that the learned potential PET-MAD proposed. Each functional has its own relaxations. A ferroelectric cell's permittivity is that of one frozen domain. So a dopant or strain that makes it more polar can lower it here, and yet raise it at room temperature, by bringing the Curie point nearer. No such permittivity has a check against measurements. Of the checks against measurements that bear on such cells, r²SCAN+rVV10 passed 2 and missed 1, as the members' records say. It missed the check of changes with doping and alloying. A doped cell is one arrangement in one shape of cell, either of which can decide the sign of a change. Undoped CaTiO₃'s permittivity in r²SCAN+rVV10 is about 290 to 590 along its axes, against a measured 170 at room temperature (quoted by Železný and others)."}], "members": [{"member": "n = 0", "note": "In PBEsol a direction is too flat to resolve, so the value may be as low as 0. Its own record lists a doubt.", "r²SCAN+rVV10": 2.0, "LDA": 5.2}, {"member": "n = 1 in 8 formula units, Ca₈Ti₇HfO₂₄", "note": "By formal charges, its ions' shifts give a polarisation in µC/cm² of 7.1 in r²SCAN+rVV10, 8.5 in PBEsol and 4.1 in the LDA. Its own record lists a doubt.", "r²SCAN+rVV10": 6.7, "LDA": 4.8}, {"member": "n = 2 in 8 formula units, Ca₈Ti₆Hf₂O₂₄", "note": "As the cell repeats, its added Hf atoms form endless rows of sites under 4 Å apart. Its own record lists a doubt.", "r²SCAN+rVV10": 5.8, "LDA": 7.7}, {"member": "n = 3 in 8 formula units, Ca₈Ti₅Hf₃O₂₄", "note": "As the cell repeats, its added Hf atoms form endless sheets of sites under 4 Å apart. By formal charges, its ions' shifts give a polarisation in µC/cm² of 5.9 in r²SCAN+rVV10, 6.4 in PBEsol and 4.7 in the LDA. Its own record lists a doubt.", "r²SCAN+rVV10": 14.1, "LDA": 13.2}, {"member": "n = 4 in 8 formula units, Ca₈Ti₄Hf₄O₂₄", "note": "As the cell repeats, its added Hf atoms form an endless network of sites under 4 Å apart. By formal charges, its ions' shifts give a polarisation in µC/cm² of 7.4 in r²SCAN+rVV10, 8 in PBEsol and 6.7 in the LDA. Its own record lists a doubt.", "r²SCAN+rVV10": 23.2, "LDA": 21.5}, {"member": "n = 5 in 8 formula units, Ca₈Ti₃Hf₅O₂₄", "note": "As the cell repeats, its remaining Ti atoms form endless sheets of sites under 4 Å apart. By formal charges, its ions' shifts give a polarisation in µC/cm² of 6 in r²SCAN+rVV10, 6.2 in PBEsol and 5.2 in the LDA. Its own record lists a doubt.", "r²SCAN+rVV10": 27.3, "LDA": 26.2}, {"member": "n = 6 in 8 formula units, Ca₈Ti₂Hf₆O₂₄", "note": "As the cell repeats, its remaining Ti atoms form endless rows of sites under 4 Å apart. By formal charges, its ions' shifts give a polarisation in µC/cm² of 5.4 in r²SCAN+rVV10, 5.6 in PBEsol and 5 in the LDA. Its own record lists a doubt.", "r²SCAN+rVV10": 28.3, "LDA": 26.6}, {"member": "n = 7 in 8 formula units, Ca₈TiHf₇O₂₄", "r²SCAN+rVV10": 26.1, "LDA": 25.7}], "agreement": {"margin": 0.4, "all methods": {"on_each_member's_sign": {"agree": 7, "disagree": 0, "too_close_to_tell": 1}, "on_each_pair's_order": {"agree": 25, "disagree": 2, "too_close_to_tell": 1}}, "LDA against r²SCAN+rVV10": {"on_each_member's_sign": {"agree": 8, "disagree": 0}, "on_each_pair's_order": {"agree": 25, "disagree": 1, "too_close_to_tell": 2}, "mean_difference": -0.325, "mean_absolute_difference_as_percent_of_the_mean_size": 9.6, "mean_absolute_difference_in_changes_between_members_as_percent_of_their_mean_size": 16.1}}}, {"quantity": "the permittivity between fields of ±1 MV/cm along the most polarisable axis", "methods_and_checks": [{"for": ["n = 0"], "about": "DFT in VASP at 0 K, in small ordered cells, from structures that the learned potential PET-MAD proposed. Each functional has its own relaxations. Of the checks against measurements that bear on such cells, r²SCAN+rVV10 passed none and missed 1, as the members' records say."}, {"for": ["n = 1 in 8 formula units, Ca₈Ti₇HfO₂₄", "n = 2 in 8 formula units, Ca₈Ti₆Hf₂O₂₄", "n = 3 in 8 formula units, Ca₈Ti₅Hf₃O₂₄", "n = 4 in 8 formula units, Ca₈Ti₄Hf₄O₂₄"], "about": "DFT in VASP at 0 K, in small ordered cells, from structures that the learned potential PET-MAD proposed. Each functional has its own relaxations. Of the checks against measurements that bear on such cells, r²SCAN+rVV10 passed none and missed 1, as the members' records say. A doped cell is one arrangement in one shape of cell, either of which can decide the sign of a change."}, {"for": ["n = 5 in 8 formula units, Ca₈Ti₃Hf₅O₂₄", "n = 6 in 8 formula units, Ca₈Ti₂Hf₆O₂₄", "n = 7 in 8 formula units, Ca₈TiHf₇O₂₄"], "about": "DFT in VASP at 0 K, in small ordered cells, from structures that the learned potential PET-MAD proposed. Each functional has its own relaxations. For such cells it has no check against measurements. A doped cell is one arrangement in one shape of cell, either of which can decide the sign of a change."}], "members": [{"member": "n = 0", "note": "Its own record lists a doubt.", "r²SCAN+rVV10": 191.0, "LDA": 149.0}, {"member": "n = 1 in 8 formula units, Ca₈Ti₇HfO₂₄", "note": "Its own record lists a doubt.", "r²SCAN+rVV10": 164.0, "LDA": 143.0}, {"member": "n = 2 in 8 formula units, Ca₈Ti₆Hf₂O₂₄", "note": "As the cell repeats, its added Hf atoms form endless rows of sites under 4 Å apart. Its own record lists a doubt.", "r²SCAN+rVV10": 124.0, "LDA": 107.0}, {"member": "n = 3 in 8 formula units, Ca₈Ti₅Hf₃O₂₄", "note": "As the cell repeats, its added Hf atoms form endless sheets of sites under 4 Å apart. The field switches it in r²SCAN+rVV10 and the LDA. Its own record lists a doubt.", "r²SCAN+rVV10": 144.0, "LDA": 128.0}, {"member": "n = 4 in 8 formula units, Ca₈Ti₄Hf₄O₂₄", "note": "As the cell repeats, its added Hf atoms form an endless network of sites under 4 Å apart. Its own record lists a doubt.", "r²SCAN+rVV10": 49.8, "LDA": 56.5}, {"member": "n = 5 in 8 formula units, Ca₈Ti₃Hf₅O₂₄", "note": "As the cell repeats, its remaining Ti atoms form endless sheets of sites under 4 Å apart. Its own record lists a doubt.", "r²SCAN+rVV10": 41.5, "LDA": 46.2}, {"member": "n = 6 in 8 formula units, Ca₈Ti₂Hf₆O₂₄", "note": "As the cell repeats, its remaining Ti atoms form endless rows of sites under 4 Å apart. Its own record lists a doubt.", "r²SCAN+rVV10": 46.7, "LDA": 51.9}, {"member": "n = 7 in 8 formula units, Ca₈TiHf₇O₂₄", "r²SCAN+rVV10": 46.3, "LDA": 49.6}], "agreement": {"margin": 4.5, "all methods": {"on_each_member's_sign": {"agree": 8, "disagree": 0}, "on_each_pair's_order": {"agree": 23, "disagree": 1, "too_close_to_tell": 4}}, "LDA against r²SCAN+rVV10": {"on_each_member's_sign": {"agree": 8, "disagree": 0}, "on_each_pair's_order": {"agree": 24, "disagree": 0, "too_close_to_tell": 4}, "mean_difference": -9.51, "mean_absolute_difference_as_percent_of_the_mean_size": 14.4, "mean_absolute_difference_in_changes_between_members_as_percent_of_their_mean_size": 27.8}}}, {"quantity": "the gap, in eV", "methods_and_checks": [{"for": ["n = 0"], "about": "DFT in VASP at 0 K, in small ordered cells, from structures that the learned potential PET-MAD proposed. Each functional has its own relaxations, but for the hybrids and any G₀W₀, which are on the r²SCAN+rVV10 structures. Of the checks against measurements that bear on such cells, HSE06 passed 1 and missed none, as the members' records say."}, {"for": ["n = 1 in 8 formula units, Ca₈Ti₇HfO₂₄", "n = 2 in 8 formula units, Ca₈Ti₆Hf₂O₂₄", "n = 3 in 8 formula units, Ca₈Ti₅Hf₃O₂₄", "n = 4 in 8 formula units, Ca₈Ti₄Hf₄O₂₄", "n = 5 in 8 formula units, Ca₈Ti₃Hf₅O₂₄", "n = 6 in 8 formula units, Ca₈Ti₂Hf₆O₂₄", "n = 7 in 8 formula units, Ca₈TiHf₇O₂₄"], "about": "DFT in VASP at 0 K, in small ordered cells, from structures that the learned potential PET-MAD proposed. Each functional has its own relaxations, but for the hybrids and any G₀W₀, which are on the r²SCAN+rVV10 structures. Of the checks against measurements that bear on such cells, HSE06 passed 1 and missed none, as the members' records say. A doped cell is one arrangement in one shape of cell, either of which can decide the sign of a change."}], "members": [{"member": "n = 0", "note": "Its own record lists a doubt.", "r²SCAN+rVV10": 2.84, "LDA": 2.42, "HSE06": 3.97, "dielectric-dependent hybrid": 3.86}, {"member": "n = 1 in 8 formula units, Ca₈Ti₇HfO₂₄", "note": "Its own record lists a doubt.", "r²SCAN+rVV10": 2.93, "LDA": 2.41, "HSE06": 4.08, "dielectric-dependent hybrid": 4.08}, {"member": "n = 2 in 8 formula units, Ca₈Ti₆Hf₂O₂₄", "note": "As the cell repeats, its added Hf atoms form endless rows of sites under 4 Å apart. Its own record lists a doubt.", "r²SCAN+rVV10": 2.93, "LDA": 2.42, "HSE06": 4.1, "dielectric-dependent hybrid": 4.17}, {"member": "n = 3 in 8 formula units, Ca₈Ti₅Hf₃O₂₄", "note": "As the cell repeats, its added Hf atoms form endless sheets of sites under 4 Å apart. Its own record lists a doubt.", "r²SCAN+rVV10": 2.94, "LDA": 2.42, "HSE06": 4.12, "dielectric-dependent hybrid": 4.27}, {"member": "n = 4 in 8 formula units, Ca₈Ti₄Hf₄O₂₄", "note": "As the cell repeats, its added Hf atoms form an endless network of sites under 4 Å apart. Its own record lists a doubt.", "r²SCAN+rVV10": 3.36, "LDA": 2.86, "HSE06": 4.55, "dielectric-dependent hybrid": 4.8}, {"member": "n = 5 in 8 formula units, Ca₈Ti₃Hf₅O₂₄", "note": "As the cell repeats, its remaining Ti atoms form endless sheets of sites under 4 Å apart. Its own record lists a doubt.", "r²SCAN+rVV10": 3.35, "LDA": 2.86, "HSE06": 4.55, "dielectric-dependent hybrid": 4.85}, {"member": "n = 6 in 8 formula units, Ca₈Ti₂Hf₆O₂₄", "note": "As the cell repeats, its remaining Ti atoms form endless rows of sites under 4 Å apart. Its own record lists a doubt.", "r²SCAN+rVV10": 3.65, "LDA": 3.17, "HSE06": 4.85, "dielectric-dependent hybrid": 5.23}, {"member": "n = 7 in 8 formula units, Ca₈TiHf₇O₂₄", "r²SCAN+rVV10": 3.75, "LDA": 3.32, "HSE06": 4.97, "dielectric-dependent hybrid": 5.4}], "agreement": {"margin": 0.02, "all methods": {"on_each_member's_sign": {"agree": 8, "disagree": 0}, "on_each_pair's_order": {"agree": 21, "disagree": 0, "too_close_to_tell": 7}}, "LDA against r²SCAN+rVV10": {"on_each_member's_sign": {"agree": 8, "disagree": 0}, "on_each_pair's_order": {"agree": 21, "disagree": 0, "too_close_to_tell": 7}, "mean_difference": -0.484, "mean_absolute_difference_as_percent_of_the_mean_size": 15.0, "mean_absolute_difference_in_changes_between_members_as_percent_of_their_mean_size": 10.7}, "HSE06 against r²SCAN+rVV10": {"on_each_member's_sign": {"agree": 8, "disagree": 0}, "on_each_pair's_order": {"agree": 24, "disagree": 0, "too_close_to_tell": 4}, "mean_difference": 1.18, "mean_absolute_difference_as_percent_of_the_mean_size": 36.7, "mean_absolute_difference_in_changes_between_members_as_percent_of_their_mean_size": 8.4}, "dielectric-dependent hybrid against r²SCAN+rVV10": {"on_each_member's_sign": {"agree": 8, "disagree": 0}, "on_each_pair's_order": {"agree": 24, "disagree": 0, "too_close_to_tell": 4}, "mean_difference": 1.36, "mean_absolute_difference_as_percent_of_the_mean_size": 42.4, "mean_absolute_difference_in_changes_between_members_as_percent_of_their_mean_size": 63.8}}}]}